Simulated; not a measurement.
{"material": "amorphous SiO₂/largely crystalline HfO₂ with an oxide layer of 50% Sr and 50% V", "family": "dipole layers between amorphous silica and largely crystalline hafnia", "design": {"dopant": "V", "codopant": "Sr", "share": 50}, "added_cations_1e14_per_cm2": {"Sr": 3.63, "V": 3.63}, "method": "Learned potentials made this structure. NEP89 quenched the two films, and PET-MAD relaxed them, and then, with every mass set to 25 u, melted the middle of the stack at 5000 K, held it at 3200 K for 4.5 ps, cooled it to 1400 K in 9 ps and then to 100 K, and relaxed it. r²SCAN at 500 eV (PAW, Γ point, dipole correction) then relaxed it for up to 12 steps, towards 0.12 eV/Å. Atoms tagged 0 stayed where the potentials put them, and those tagged 2 moved as one body. The undoped stacks' and crystalline oxides' values were calculated beforehand in the DFT code, with the same PAW files. A threshold shift is the vacuum step of a blank, which is the same stack with a layer of HfO₂, less this stack's.", "check_against_measurements": "This method missed its check: for six elements, differences between mean shifts were 0.32 V off, where 0.25 was allowed and predicting no change gives 0.44. That supports a large change's direction, and not its size. The other quantities are unchecked. Measured with Sr alone, in other stacks: the most negative of five caps of unknown dose (Kirsch et al., Applied Physics Letters, 2008), whose shifts were 0.25 to 0.6 V in size (Sivasubramani et al., VLSI Symposium 2007). No measured shift was compared for V.", "limits": "There is no silicon channel, gate metal or fixed charge, and the layer was put at the interface by hand. The potentials have no explicit long-range electrostatics. PET-MAD's energies favour large dipoles more than r²SCAN's do, so it probably exaggerates differences between layers. The slab's free faces can set its gap. The melt's height is fixed by an assumed volume for each oxide, which the added thickness mostly repeats.", "note": "This is one small glass. Its step scatters from glass to glass by 0.6 to 1.2 V, depending on the layer, so only the mean of many is a prediction. A state's shares are as the DFT code divides it among the atoms, and another division would give other shares.", "zero_of_the_shifts": "The blank only adds HfO₂ to HfO₂, which should shift nothing, yet its vacuum step lies 0.26 ± 0.05 V from that of the stack with no layer, for an unknown cause. So the zero of these shifts is unsure by about that much, and those from the blank were mostly more negative than the measured ones.", "threshold_shift_of_all_cells_V": {"mean": -0.648, "standard_error": 0.08, "cells": 126, "mean_from_the_stack_with_no_layer": -0.387}, "left_out_of_the_mean_because": "the gap was under 0.2 eV", "r2SCAN": {"vacuum_step_hafnia_less_silica_eV": -3.165, "slab_gap_eV": 0.01, "highest_filled_state_shares": {"O": 0.95, "Si": 0.04, "Hf": 0.0, "Sr": 0.0, "V": 0.01}, "lowest_empty_state_shares": {"O": 0.19, "Si": 0.0, "Hf": 0.03, "Sr": 0.0, "V": 0.77}, "threshold_shift_V": 1.645, "largest_force_left_eV_per_angstrom": 0.072, "dopants": {"Sr": {"effective_coordination_number": 5.14, "oxygen_bond_angstrom": 2.512, "share_of_its_oxygens_on_Si": 0.55, "share_of_its_oxygens_on_Hf": 0.35}, "V": {"effective_coordination_number": 4.19, "oxygen_bond_angstrom": 1.762, "share_of_its_oxygens_on_Si": 0.17, "share_of_its_oxygens_on_Hf": 0.72}}, "Si_O_Si_bridges": 43, "oxygens_on_one_Si": 10, "O_O_bonds": 0}, "structure_from_the_learned_potentials": {"cell_angstrom": [10.5, 10.5, 30.0], "elements": "O Si O Si O O O Si O O Si Si O O Si Si O Si O Si O O O O O O Si O O Si Si O Si O O O O O O O O O Si O Si Si Si Si O O O O O O O O Si Si O O O O Si Si O O Si O O O O Si O O Hf O Hf O O O O O O O Hf Hf O Hf O O O O O O O O O O O Hf O Hf O O O Hf Hf O Hf O Hf O O O O Hf O O O O O Hf Hf Hf O Hf O Hf O O O O O Hf Hf O Hf Hf Hf O Hf O Hf O O Sr Sr O V V O O O O O O O O V O O Sr O V O Sr", "tags": "1001101011100111000101100011100111001000000110010111100010001011001111101211211111111112221221112222222121112221222121212221111122212112222111221111111111111111111111", "positions_angstrom": [[7.818, 7.868, 16.167], [8.084, 5.656, 6.773], [2.458, 1.23, 7.969], [0.553, 1.658, 12.369], [4.148, 6.18, 10.104], [4.621, 7.228, 5.678], [2.471, 3.025, 10.028], [8.967, 0.831, 7.357], [4.0, 7.187, 12.452], [5.938, 8.486, 10.922], [2.949, 3.339, 11.541], [7.81, 8.662, 6.974], [7.625, 8.585, 8.607], [8.442, 6.827, 10.891], [3.146, 6.338, 11.368], [6.675, 9.258, 9.716], [8.011, 5.58, 8.401], [2.859, 3.557, 5.94], [8.404, 7.239, 6.446], [8.112, 6.61, 12.489], [5.014, 1.647, 7.415], [8.798, 5.168, 12.853], [9.146, 9.418, 10.612], [6.356, 9.006, 6.342], [0.539, 3.223, 8.137], [4.599, 8.04, 8.141], [5.972, 2.402, 11.486], [9.273, 4.447, 10.35], [6.495, 6.57, 12.631], [5.016, 5.669, 6.092], [3.93, 6.607, 8.567], [5.543, 8.82, 13.656], [1.238, 7.373, 9.391], [2.697, 4.898, 11.932], [9.648, 1.973, 6.408], [4.716, 5.544, 7.67], [0.58, 0.615, 11.042], [10.43, 6.488, 9.125], [6.643, 5.344, 6.008], [5.637, 10.237, 8.931], [2.336, 6.854, 8.325], [2.965, 3.714, 7.551], [6.07, 1.26, 8.562], [7.215, 3.437, 11.744], [5.514, 7.869, 12.388], [10.417, 3.417, 6.618], [4.815, 8.59, 6.612], [8.506, 8.663, 14.954], [9.85, 0.458, 8.651], [8.553, 7.855, 13.488], [5.253, 3.505, 17.291], [1.968, 2.432, 12.464], [1.82, 7.145, 10.9], [3.967, 4.629, 5.345], [7.546, 1.38, 7.915], [0.984, 8.976, 9.217], [6.986, 6.961, 17.213], [3.644, 0.997, 6.827], [3.87, 9.921, 6.397], [9.304, 4.615, 6.388], [4.505, 3.05, 11.819], [1.226, 3.705, 5.636], [9.011, 5.885, 9.656], [8.754, 3.909, 11.777], [8.76, 9.914, 6.569], [3.258, 1.998, 5.58], [0.004, 10.149, 9.847], [7.918, 10.228, 10.399], [5.972, 2.162, 9.878], [9.742, 2.662, 12.107], [3.376, 4.945, 15.706], [2.073, 2.758, 8.503], [4.942, 10.227, 20.43], [3.271, 8.976, 22.833], [6.741, 0.693, 20.573], [7.623, 7.038, 18.709], [1.519, 7.861, 23.119], [1.716, 3.188, 17.131], [1.426, 10.208, 20.763], [4.714, 10.057, 17.016], [10.273, 2.099, 18.922], [8.539, 5.005, 20.831], [9.997, 9.861, 18.994], [3.735, 2.174, 15.88], [3.199, 0.82, 20.586], [5.117, 3.448, 19.401], [5.19, 7.537, 20.667], [10.27, 10.448, 24.222], [8.518, 4.046, 24.648], [5.017, 4.045, 24.655], [2.957, 9.98, 18.874], [8.521, 1.24, 24.597], [1.522, 9.3, 24.646], [6.8, 4.6, 19.076], [1.402, 8.093, 17.275], [3.336, 4.496, 18.674], [10.269, 8.976, 22.832], [8.518, 9.298, 24.648], [5.019, 6.488, 24.598], [3.271, 5.196, 24.224], [10.266, 1.198, 22.637], [3.271, 10.445, 24.224], [1.516, 6.49, 24.591], [8.38, 7.633, 21.004], [1.515, 1.241, 24.594], [10.239, 0.864, 20.53], [1.422, 3.506, 19.182], [1.556, 2.283, 20.872], [6.77, 10.446, 24.224], [3.272, 3.726, 22.833], [8.518, 2.61, 23.122], [8.596, 2.246, 20.98], [6.765, 3.727, 22.834], [3.271, 1.199, 22.642], [5.02, 9.297, 24.651], [3.215, 0.754, 17.239], [6.764, 6.45, 22.642], [5.462, 7.47, 17.404], [6.767, 8.977, 22.832], [4.989, 4.99, 20.739], [10.269, 6.448, 22.638], [8.518, 7.861, 23.122], [6.768, 5.195, 24.226], [1.35, 8.65, 19.337], [4.937, 2.216, 21.021], [10.291, 6.036, 20.561], [6.766, 2.051, 19.163], [3.328, 6.16, 20.506], [1.522, 4.048, 24.648], [3.27, 6.449, 22.64], [5.023, 1.24, 24.6], [6.732, 2.998, 15.09], [8.521, 6.487, 24.592], [4.795, 8.814, 18.864], [8.529, 3.467, 19.345], [10.27, 3.724, 22.832], [5.019, 7.859, 23.123], [1.521, 2.61, 23.12], [10.27, 5.196, 24.221], [1.625, 5.011, 20.598], [6.81, 6.133, 20.495], [1.524, 7.494, 20.996], [5.018, 2.609, 23.124], [6.768, 1.201, 22.64], [10.105, 7.511, 19.239], [4.298, 7.207, 15.19], [5.58, 0.572, 14.662], [6.217, 1.128, 12.403], [8.602, 8.793, 19.596], [3.37, 3.714, 16.749], [3.184, 7.518, 19.053], [8.303, 3.195, 17.201], [6.895, 5.556, 16.353], [7.01, 9.476, 19.115], [10.088, 8.829, 15.304], [3.427, 1.983, 18.879], [7.944, 10.168, 14.886], [0.108, 0.956, 13.723], [1.216, 8.981, 15.885], [8.543, 10.165, 20.892], [10.239, 4.627, 19.0], [9.937, 1.483, 16.098], [2.374, 8.55, 14.809], [6.84, 3.787, 16.504], [1.472, 0.157, 16.435], [8.445, 0.273, 12.648]]}, "structure_after_r2SCAN": {"cell_angstrom": [10.5, 10.5, 30.0], "elements": "O Si O Si O O O Si O O Si Si O O Si Si O Si O Si O O O O O O Si O O Si Si O Si O O O O O O O O O Si O Si Si Si Si O O O O O O O O Si Si O O O O Si Si O O Si O O O O Si O O Hf O Hf O O O O O O O Hf Hf O Hf O O O O O O O O O O O Hf O Hf O O O Hf Hf O Hf O Hf O O O O Hf O O O O O Hf Hf Hf O Hf O Hf O O O O O Hf Hf O Hf Hf Hf O Hf O Hf O O Sr Sr O V V O O O O O O O O V O O Sr O V O Sr", "tags": "1001101011100111000101100011100111001000000110010111100010001011001111101211211111111112221221112222222121112221222121212221111122212112222111221111111111111111111111", "positions_angstrom": [[7.889, 7.36, 16.032], [8.084, 5.656, 6.773], [2.458, 1.23, 7.969], [0.637, 1.566, 12.236], [4.137, 6.108, 10.079], [4.621, 7.228, 5.678], [2.494, 3.071, 10.024], [8.967, 0.831, 7.357], [4.047, 7.156, 12.365], [6.024, 8.411, 10.87], [2.973, 3.33, 11.545], [7.81, 8.662, 6.974], [7.625, 8.585, 8.607], [8.423, 6.698, 10.854], [3.132, 6.306, 11.327], [6.755, 9.366, 9.736], [8.011, 5.58, 8.401], [2.859, 3.557, 5.94], [8.404, 7.239, 6.446], [8.106, 6.4, 12.406], [5.014, 1.647, 7.415], [8.793, 4.984, 12.805], [9.56, 9.297, 10.868], [6.356, 9.006, 6.342], [0.539, 3.223, 8.137], [4.599, 8.04, 8.141], [5.94, 2.304, 11.462], [9.301, 4.35, 10.3], [6.475, 6.371, 12.559], [5.016, 5.669, 6.092], [3.93, 6.607, 8.567], [5.68, 8.556, 13.641], [1.227, 7.401, 9.38], [2.732, 4.89, 11.982], [9.648, 1.973, 6.408], [4.716, 5.544, 7.67], [0.781, 0.748, 10.827], [10.43, 6.488, 9.125], [6.643, 5.344, 6.008], [5.637, 10.237, 8.931], [2.336, 6.854, 8.325], [2.965, 3.714, 7.551], [6.07, 1.26, 8.562], [7.255, 3.256, 11.706], [5.588, 7.753, 12.265], [10.417, 3.417, 6.618], [4.815, 8.59, 6.612], [8.621, 8.266, 14.897], [9.85, 0.458, 8.651], [8.578, 7.6, 13.415], [5.542, 2.722, 17.084], [1.988, 2.44, 12.479], [1.814, 7.111, 10.887], [3.967, 4.629, 5.345], [7.546, 1.38, 7.915], [0.984, 8.976, 9.217], [7.224, 6.258, 16.996], [3.644, 0.997, 6.827], [3.87, 9.921, 6.397], [9.304, 4.615, 6.388], [4.528, 3.057, 11.854], [1.226, 3.705, 5.636], [9.045, 5.813, 9.628], [8.784, 3.744, 11.705], [8.76, 9.914, 6.569], [3.258, 1.998, 5.58], [0.003, 10.122, 9.874], [7.636, 10.512, 10.405], [5.847, 2.19, 9.851], [9.779, 2.537, 12.109], [3.659, 4.191, 15.582], [2.073, 2.758, 8.503], [5.155, 9.272, 20.249], [3.527, 7.923, 22.628], [6.991, -0.282, 20.336], [7.862, 6.2, 18.501], [1.774, 6.809, 22.914], [1.942, 2.489, 16.958], [1.675, 9.238, 20.592], [4.992, 9.237, 16.904], [10.549, 1.168, 18.745], [8.781, 4.021, 20.635], [10.263, 8.907, 18.805], [3.941, 1.398, 15.771], [3.43, -0.118, 20.368], [5.39, 2.519, 19.201], [5.432, 6.543, 20.525], [10.525, 9.396, 24.016], [8.774, 2.994, 24.442], [5.273, 2.993, 24.45], [3.159, 9.105, 18.658], [8.776, 0.188, 24.391], [1.777, 8.248, 24.44], [7.07, 3.692, 18.858], [1.642, 7.278, 17.105], [3.623, 3.651, 18.539], [10.524, 7.923, 22.627], [8.773, 8.245, 24.442], [5.274, 5.436, 24.393], [3.526, 4.143, 24.018], [10.522, 0.146, 22.432], [3.527, 9.392, 24.019], [1.772, 5.437, 24.385], [8.661, 6.614, 20.808], [1.771, 0.189, 24.389], [10.472, -0.124, 20.314], [1.674, 2.574, 19.012], [1.808, 1.309, 20.701], [7.025, 9.394, 24.019], [3.527, 2.674, 22.628], [8.773, 1.558, 22.916], [8.835, 1.252, 20.777], [7.021, 2.674, 22.629], [3.526, 0.146, 22.436], [5.275, 8.244, 24.446], [3.468, -0.111, 17.046], [7.019, 5.397, 22.437], [5.656, 6.593, 17.202], [7.022, 7.925, 22.626], [5.268, 4.014, 20.562], [10.524, 5.396, 22.432], [8.773, 6.809, 22.916], [7.023, 4.142, 24.02], [1.596, 7.705, 19.154], [5.184, 1.244, 20.812], [10.532, 5.079, 20.348], [7.011, 1.125, 18.955], [3.599, 5.19, 20.266], [1.777, 2.995, 24.442], [3.526, 5.397, 22.435], [5.278, 0.187, 24.395], [7.084, 2.451, 14.894], [8.776, 5.434, 24.386], [5.022, 7.95, 18.625], [8.787, 2.523, 19.152], [10.526, 2.672, 22.627], [5.275, 6.806, 22.918], [1.776, 1.558, 22.915], [10.526, 4.143, 24.016], [1.877, 4.044, 20.42], [7.07, 5.197, 20.279], [1.776, 6.5, 20.803], [5.274, 1.556, 22.919], [7.023, 0.148, 22.435], [10.386, 6.545, 19.026], [4.613, 6.478, 14.79], [5.815, 0.2, 14.552], [6.102, 1.038, 12.415], [8.847, 7.828, 19.375], [3.608, 2.954, 16.602], [3.445, 6.629, 18.889], [8.564, 2.376, 17.034], [7.303, 4.856, 16.164], [7.204, 8.576, 18.949], [10.208, 8.246, 15.31], [3.633, 1.126, 18.691], [8.204, 9.811, 14.934], [0.248, 0.697, 13.522], [1.398, 8.145, 15.702], [8.782, 9.201, 20.702], [10.488, 3.688, 18.82], [10.204, 0.749, 15.801], [2.425, 7.543, 14.595], [7.148, 3.102, 16.359], [1.797, -0.67, 16.137], [8.473, 0.084, 12.512]]}, "run_times": ["melt and quench of 2 cells with the learned potential PET-MAD, 64 runs (166 atoms): 2,007 to 5,670 s each on 4 vCPUs (AMD EPYC, Intel Xeon).", "r²SCAN relaxation, 128 runs (166 atoms): 115 to 1,144 s each on 16 vCPUs (AMD EPYC, Intel Xeon).", "HSE06 single point, 4 runs (166 atoms): 723 to 1,045 s each on 16 vCPUs (AMD EPYC, Intel Xeon)."]}